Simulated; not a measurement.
{"formula": "Ti5TaC4", "space_group": "C2/m", "property": "plasma frequency and Fermi velocity", "method": {"name": "r²SCAN", "program": "The DFT code and BoltzTraP2 26.3.1", "known_error": "In our tests on 28 metals, its plasma frequencies missed the measured ones by 13% in the median and were mostly too high, most of all in the magnets Fe and FeSn, at 1.7 and 2.6 times the measured."}, "notes": ["BoltzTraP2 interpolated the bands from 1777 irreducible k-points. The sums over the Fermi surface are at 300 K, without spin–orbit coupling. The plasma frequency is Drude's, unscreened. All electrons are taken to have one mean free path λ, which isn't calculated. Correlations that make electrons heavier are left out.", "These are the figures of the magnetic order that is given, and can change much with that order."], "caution": "The crystal's structure or ground state is in some doubt; see the notes after the results.", "structure": {"cell": {"a": 13.271, "b": 3.101, "c": 6.17, "beta": 105.03}, "sites": [["Ti", "2a", 0, 0, 0], ["Ti", "4i", 0.3318, 0, 0.1785], ["Ti", "4i", 0.335, 0, 0.648], ["Ta", "2c", 0, 0, 0.5], ["C", "4i", 0.1715, 0, 0.5933], ["C", "4i", 0.496, 0, 0.2411]], "relaxed_in": "r²SCAN", "starting_structure": "a calculated one from the Alexandria database"}, "values": {"plasma_frequency_eV": 2.15, "rms_fermi_velocity_1e5_m_per_s": 2.43, "resistivity_times_mean_free_path_1e-16_ohm_m2": 29.1, "lowest_plasma_frequency_eV": 1.84, "highest_plasma_frequency_eV": 2.56, "resistivity_times_mean_free_path_along_best_axis_1e-16_ohm_m2": 21.0, "resistivity_times_mean_free_path_along_worst_axis_1e-16_ohm_m2": 42.3}, "ground_state": {"method": "r²SCAN", "program": "dft", "energy_above_hull_meV_per_atom": 67, "magnetic_order": "antiferromagnetic"}, "notes_on_the_results": {"notes": ["The plasma frequency is 2.56 eV along b, 1.99 at 13° from the normal to the bc plane and 1.84 at 13° from c, with a root mean square of 2.15. On their own k-mesh, these sums have 0.37 states per eV and atom at the Fermi level.", "The resistivity times λ is 21.0 × 10⁻¹⁶ Ω m² along b, 31.3 at 13° from the normal to the bc plane and 42.3 at 13° from c, with a harmonic mean of 29.1.", "The remaining notes are on the crystal's structure and ground state.", "Only some starts reach its moments, and DFT often gives such a metal moments that the real one lacks, so this one's may not be real."]}, "run_times": {"this_property": ["r²SCAN single point with band energies, 11 runs (20 atoms, 432 k-points, spin-polarised): from 53 s to 99 s (both of those: bands at 320 k-points) on 16 vCPUs (AMD EPYC), summing to 14 min.", "BoltzTraP2, band interpolation and Boltzmann transport, 4 runs (20 atoms, 18 bands): from 5 s (91 irreducible k-points) to 16 s (1,777 irreducible k-points) on 4 vCPUs (Intel Xeon), summing to 32 s.", "Together these used 3.7 vCPU-hours."]}}